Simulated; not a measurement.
{"material": "amorphous TiO₂ on 4H-SiC", "family": "amorphous insulators on GaN and silicon carbide", "design": {"channel": "4H-SiC", "host": "Ti", "guest": null, "share": 0.3, "nitrogen": 0}, "what": "one periodic stack of amorphous TiO₂ and 4H-SiC(0001), with two interfaces", "formula": "Ti32C120H24O76Si120", "method": "Quenched from the melt with the learned potential PET-MAD, and partly relaxed in r²SCAN with the channel's inner planes held. The barriers use this stack's line-up, HSE06 edges for the channel, and dielectric-dependent PBE0 edges for the vibrating glass. The channel is two mirrored halves, whose backs are capped with hydrogen and face each other across a gap.", "check_against_measurements": {"summary": "Barriers for holes were compared with 18 photoemission values from three groups, mostly of simple oxides on GaN. A change of insulator within one group's values was 0.63 eV off, against 1.03 eV for predicting no change, but among the metal oxides alone it was hardly better than predicting no change. Barriers for electrons failed the same check (1.6 eV off, no better than no change), and oxynitrides, the interface's own dipole and the other properties are unchecked.", "properties": {"barrier for holes": {"bar": "missed, with an error in a change of 0.63 eV, where 0.5 was allowed and predicting no change gives 1.03", "least_change_taken_as_resolved": "0.65 eV"}}, "failed": {"barrier for electrons": "an error in a change of 1.63 eV, against a bar of 0.50 and 1.60 for predicting no change"}}, "caveats": ["The hybrid's gaps of these glasses can miss those of real films by about 2 eV either way. Silica's is 9.9 eV against a measured 8.9 (Afanas'ev and Stesmans, 2000), and MgO's barriers on GaN are 2.3 eV for holes and 0.1 for electrons, against a measured 1.2 and 2.8 (Supardan and colleagues, 2019)."], "caution": "Some of these results are doubtful; see the notes after them.", "quench_ps": 14.4, "barriers_ev": {"electrons": -0.19, "holes": 1.713}, "r2scan_gap_at_one_k_point_ev": 1.716, "largest_force_left_ev_angstrom": 0.099, "structure_from_learned_potential": {"lattice_angstrom": [[9.228, 5.328, 0.0], [-9.228, 5.328, 0.0], [0.0, 0.0, 45.596]], "sites_fractional": [["Si", 0.9983, 0.4996, 0.6007], ["Si", 0.1632, 0.8332, 0.6015], ["Si", 0.997, 0.9992, 0.6016], ["Si", 0.1647, 0.3385, 0.6013], ["Si", 0.3306, 0.6681, 0.6013], ["Si", 0.3326, 0.1675, 0.6004], ["Si", 0.4991, 0.5008, 0.6017], ["Si", 0.6686, 0.8363, 0.601], ["Si", 0.4952, 0.0, 0.6009], ["Si", 0.6635, 0.3307, 0.6009], ["Si", 0.8348, 0.6693, 0.6012], ["Si", 0.8331, 0.1704, 0.6007], ["C", 0.1642, 0.667, 0.5872], ["C", 0.3293, 0.9994, 0.5869], ["C", 0.165, 0.169, 0.5888], ["C", 0.3336, 0.5027, 0.5876], ["C", 0.4989, 0.834, 0.5882], ["C", 0.4994, 0.3346, 0.5873], ["C", 0.6665, 0.6673, 0.5878], ["C", 0.8335, 0.0034, 0.5872], ["C", 0.6637, 0.1652, 0.587], ["C", 0.831, 0.4997, 0.588], ["C", 0.9995, 0.8348, 0.5869], ["C", 0.999, 0.3353, 0.5865], ["Si", 0.1662, 0.6666, 0.5459], ["Si", 0.3324, 0.9997, 0.5458], ["Si", 0.1661, 0.167, 0.5464], ["Si", 0.3334, 0.5006, 0.5461], ["Si", 0.4998, 0.8334, 0.5462], ["Si", 0.5001, 0.3337, 0.5459], ["Si", 0.6666, 0.6666, 0.5461], ["Si", 0.8334, 0.0006, 0.5459], ["Si", 0.666, 0.1662, 0.5458], ["Si", 0.8328, 0.4999, 0.5461], ["Si", 0.0, 0.8336, 0.5458], ["Si", 1.0, 0.3337, 0.5456], ["C", 0.1667, 0.5, 0.5321], ["C", 0.3333, 0.8333, 0.5321], ["C", 0.1667, 1.0, 0.5321], ["C", 0.3333, 0.3333, 0.5321], ["C", 0.5, 0.6667, 0.5321], ["C", 0.5, 0.1667, 0.5321], ["C", 0.6667, 0.5, 0.5321], ["C", 0.8333, 0.8333, 0.5321], ["C", 0.6667, 1.0, 0.5321], ["C", 0.8333, 0.3333, 0.5321], ["C", 0.0, 0.6667, 0.5321], ["C", 0.0, 0.1667, 0.5321], ["Si", 0.1667, 0.5, 0.4906], ["Si", 0.3333, 0.8333, 0.4906], ["Si", 0.1667, 1.0, 0.4906], ["Si", 0.3333, 0.3333, 0.4906], ["Si", 0.5, 0.6667, 0.4906], ["Si", 0.5, 0.1667, 0.4906], ["Si", 0.6667, 0.5, 0.4906], ["Si", 0.8333, 0.8333, 0.4906], ["Si", 0.6667, 1.0, 0.4906], ["Si", 0.8333, 0.3333, 0.4906], ["Si", 0.0, 0.6667, 0.4906], ["Si", 0.0, 0.1667, 0.4906], ["C", 0.1667, 0.6667, 0.4767], ["C", 0.3333, 0.0, 0.4767], ["C", 0.1667, 0.1667, 0.4767], ["C", 0.3333, 0.5, 0.4767], ["C", 0.5, 0.8333, 0.4767], ["C", 0.5, 0.3333, 0.4767], ["C", 0.6667, 0.6667, 0.4767], ["C", 0.8333, 0.0, 0.4767], ["C", 0.6667, 0.1667, 0.4767], ["C", 0.8333, 0.5, 0.4767], ["C", 0.0, 0.8333, 0.4767], ["C", 0.0, 0.3333, 0.4767], ["Si", 0.1667, 0.6667, 0.4353], ["Si", 0.3333, 0.0, 0.4353], ["Si", 0.1667, 0.1667, 0.4353], ["Si", 0.3333, 0.5, 0.4353], ["Si", 0.5, 0.8333, 0.4353], ["Si", 0.5, 0.3333, 0.4353], ["Si", 0.6667, 0.6667, 0.4353], ["Si", 0.8333, 0.0, 0.4353], ["Si", 0.6667, 0.1667, 0.4353], ["Si", 0.8333, 0.5, 0.4353], ["Si", 0.0, 0.8333, 0.4353], ["Si", 0.0, 0.3333, 0.4353], ["C", 1.0, 0.5, 0.4217], ["C", 0.1667, 0.8333, 0.4217], ["C", 0.0, 0.0, 0.4217], ["C", 0.1667, 0.3333, 0.4217], ["C", 0.3333, 0.6667, 0.4217], ["C", 0.3333, 0.1667, 0.4217], ["C", 0.5, 0.5, 0.4217], ["C", 0.6667, 0.8333, 0.4217], ["C", 0.5, 1.0, 0.4217], ["C", 0.6667, 0.3333, 0.4217], ["C", 0.8333, 0.6667, 0.4217], ["C", 0.8333, 0.1667, 0.4217], ["Si", 1.0, 0.5, 0.3801], ["Si", 0.1667, 0.8333, 0.3801], ["Si", 0.0, 0.0, 0.3801], ["Si", 0.1667, 0.3333, 0.3801], ["Si", 0.3333, 0.6667, 0.3801], ["Si", 0.3333, 0.1667, 0.3801], ["Si", 0.5, 0.5, 0.3801], ["Si", 0.6667, 0.8333, 0.3801], ["Si", 0.5, 1.0, 0.3801], ["Si", 0.6667, 0.3333, 0.3801], ["Si", 0.8333, 0.6667, 0.3801], ["Si", 0.8333, 0.1667, 0.3801], ["C", 0.1667, 0.6667, 0.3663], ["C", 0.3333, 0.0, 0.3663], ["C", 0.1667, 0.1667, 0.3663], ["C", 0.3333, 0.5, 0.3663], ["C", 0.5, 0.8333, 0.3663], ["C", 0.5, 0.3333, 0.3663], ["C", 0.6667, 0.6667, 0.3663], ["C", 0.8333, 0.0, 0.3663], ["C", 0.6667, 0.1667, 0.3663], ["C", 0.8333, 0.5, 0.3663], ["C", 0.0, 0.8333, 0.3663], ["C", 0.0, 0.3333, 0.3663], ["H", 0.1667, 0.6667, 0.3428], ["H", 0.3333, 0.0, 0.3428], ["H", 0.1667, 0.1667, 0.3428], ["H", 0.3333, 0.5, 0.3428], ["H", 0.5, 0.8333, 0.3428], ["H", 0.5, 0.3333, 0.3428], ["H", 0.6667, 0.6667, 0.3428], ["H", 0.8333, 0.0, 0.3428], ["H", 0.6667, 0.1667, 0.3428], ["H", 0.8333, 0.5, 0.3428], ["H", 0.0, 0.8333, 0.3428], ["H", 0.0, 0.3333, 0.3428], ["Si", 0.0011, 0.5044, 0.0008], ["Si", 0.1645, 0.8325, 0.9999], ["Si", 0.9987, 0.9995, 0.9991], ["Si", 0.1706, 0.3344, 0.9994], ["Si", 0.3329, 0.6675, 0.9989], ["Si", 0.3292, 0.1647, 0.9992], ["Si", 0.5001, 0.5002, 0.9998], ["Si", 0.6719, 0.8348, 0.9977], ["Si", 0.5011, 0.0012, 0.0007], ["Si", 0.6645, 0.3341, 0.001], ["Si", 0.8319, 0.6654, 0.0009], ["Si", 0.8345, 0.1709, 0.0004], ["C", 0.1689, 0.6692, 0.0141], ["C", 0.3323, 0.9994, 0.0131], ["C", 0.1646, 0.1653, 0.0138], ["C", 0.3351, 0.5025, 0.0134], ["C", 0.5026, 0.8335, 0.0122], ["C", 0.4968, 0.3319, 0.0136], ["C", 0.6663, 0.6671, 0.0135], ["C", 0.834, 0.0023, 0.013], ["C", 0.6666, 0.1685, 0.0145], ["C", 0.8316, 0.4992, 0.0145], ["C", 0.9986, 0.833, 0.0139], ["C", 0.0031, 0.3365, 0.013], ["Si", 0.1674, 0.6673, 0.0552], ["Si", 0.3329, 0.9999, 0.0549], ["Si", 0.1661, 0.1662, 0.055], ["Si", 0.3337, 0.5006, 0.0549], ["Si", 0.5007, 0.8331, 0.0545], ["Si", 0.4991, 0.3329, 0.0551], ["Si", 0.6664, 0.667, 0.055], ["Si", 0.8334, 0.0002, 0.0547], ["Si", 0.6666, 0.167, 0.0555], ["Si", 0.8329, 0.4998, 0.0555], ["Si", 0.9998, 0.8335, 0.0552], ["Si", 0.0008, 0.3338, 0.0549], ["C", 0.1667, 0.5, 0.0689], ["C", 0.3333, 0.8333, 0.0689], ["C", 0.1667, 1.0, 0.0689], ["C", 0.3333, 0.3333, 0.0689], ["C", 0.5, 0.6667, 0.0689], ["C", 0.5, 0.1667, 0.0689], ["C", 0.6667, 0.5, 0.0689], ["C", 0.8333, 0.8333, 0.0689], ["C", 0.6667, 1.0, 0.0689], ["C", 0.8333, 0.3333, 0.0689], ["C", 0.0, 0.6667, 0.0689], ["C", 0.0, 0.1667, 0.0689], ["Si", 0.1667, 0.5, 0.1104], ["Si", 0.3333, 0.8333, 0.1104], ["Si", 0.1667, 1.0, 0.1104], ["Si", 0.3333, 0.3333, 0.1104], ["Si", 0.5, 0.6667, 0.1104], ["Si", 0.5, 0.1667, 0.1104], ["Si", 0.6667, 0.5, 0.1104], ["Si", 0.8333, 0.8333, 0.1104], ["Si", 0.6667, 1.0, 0.1104], ["Si", 0.8333, 0.3333, 0.1104], ["Si", 0.0, 0.6667, 0.1104], ["Si", 0.0, 0.1667, 0.1104], ["C", 0.1667, 0.6667, 0.1243], ["C", 0.3333, 0.0, 0.1243], ["C", 0.1667, 0.1667, 0.1243], ["C", 0.3333, 0.5, 0.1243], ["C", 0.5, 0.8333, 0.1243], ["C", 0.5, 0.3333, 0.1243], ["C", 0.6667, 0.6667, 0.1243], ["C", 0.8333, 0.0, 0.1243], ["C", 0.6667, 0.1667, 0.1243], ["C", 0.8333, 0.5, 0.1243], ["C", 0.0, 0.8333, 0.1243], ["C", 0.0, 0.3333, 0.1243], ["Si", 0.1667, 0.6667, 0.1657], ["Si", 0.3333, 0.0, 0.1657], ["Si", 0.1667, 0.1667, 0.1657], ["Si", 0.3333, 0.5, 0.1657], ["Si", 0.5, 0.8333, 0.1657], ["Si", 0.5, 0.3333, 0.1657], ["Si", 0.6667, 0.6667, 0.1657], ["Si", 0.8333, 0.0, 0.1657], ["Si", 0.6667, 0.1667, 0.1657], ["Si", 0.8333, 0.5, 0.1657], ["Si", 0.0, 0.8333, 0.1657], ["Si", 0.0, 0.3333, 0.1657], ["C", 1.0, 0.5, 0.1793], ["C", 0.1667, 0.8333, 0.1793], ["C", 0.0, 0.0, 0.1793], ["C", 0.1667, 0.3333, 0.1793], ["C", 0.3333, 0.6667, 0.1793], ["C", 0.3333, 0.1667, 0.1793], ["C", 0.5, 0.5, 0.1793], ["C", 0.6667, 0.8333, 0.1793], ["C", 0.5, 1.0, 0.1793], ["C", 0.6667, 0.3333, 0.1793], ["C", 0.8333, 0.6667, 0.1793], ["C", 0.8333, 0.1667, 0.1793], ["Si", 1.0, 0.5, 0.2209], ["Si", 0.1667, 0.8333, 0.2209], ["Si", 0.0, 0.0, 0.2209], ["Si", 0.1667, 0.3333, 0.2209], ["Si", 0.3333, 0.6667, 0.2209], ["Si", 0.3333, 0.1667, 0.2209], ["Si", 0.5, 0.5, 0.2209], ["Si", 0.6667, 0.8333, 0.2209], ["Si", 0.5, 1.0, 0.2209], ["Si", 0.6667, 0.3333, 0.2209], ["Si", 0.8333, 0.6667, 0.2209], ["Si", 0.8333, 0.1667, 0.2209], ["C", 0.1667, 0.6667, 0.2347], ["C", 0.3333, 0.0, 0.2347], ["C", 0.1667, 0.1667, 0.2347], ["C", 0.3333, 0.5, 0.2347], ["C", 0.5, 0.8333, 0.2347], ["C", 0.5, 0.3333, 0.2347], ["C", 0.6667, 0.6667, 0.2347], ["C", 0.8333, 0.0, 0.2347], ["C", 0.6667, 0.1667, 0.2347], ["C", 0.8333, 0.5, 0.2347], ["C", 0.0, 0.8333, 0.2347], ["C", 0.0, 0.3333, 0.2347], ["H", 0.1667, 0.6667, 0.2582], ["H", 0.3333, 0.0, 0.2582], ["H", 0.1667, 0.1667, 0.2582], ["H", 0.3333, 0.5, 0.2582], ["H", 0.5, 0.8333, 0.2582], ["H", 0.5, 0.3333, 0.2582], ["H", 0.6667, 0.6667, 0.2582], ["H", 0.8333, 0.0, 0.2582], ["H", 0.6667, 0.1667, 0.2582], ["H", 0.8333, 0.5, 0.2582], ["H", 0.0, 0.8333, 0.2582], ["H", 0.0, 0.3333, 0.2582], ["O", 0.6623, 0.1687, 0.6822], ["O", 0.8546, 0.9804, 0.7954], ["O", 0.8404, 0.9783, 0.6903], ["Ti", 0.4872, 0.5064, 0.6779], ["O", 0.2894, 0.5323, 0.8188], ["O", 0.8516, 0.684, 0.6372], ["O", 0.3166, 0.5028, 0.6844], ["O", 0.1493, 0.8286, 0.9638], ["O", 0.0577, 0.0793, 0.7367], ["O", 0.0354, 0.5713, 0.7372], ["O", 0.8278, 0.8883, 0.8805], ["Ti", 0.7405, 0.6672, 0.7181], ["O", 0.9218, 0.7382, 0.772], ["O", 0.494, 0.4952, 0.6375], ["Ti", 0.9868, 0.1399, 0.8174], ["O", 0.0982, 0.6132, 0.9116], ["Ti", 0.5401, 0.0123, 0.706], ["Ti", 0.8763, 0.1085, 0.8808], ["O", 0.3504, 0.1713, 0.6364], ["O", 0.3742, 0.0141, 0.6865], ["O", 0.9997, 0.3669, 0.6887], ["O", 0.3767, 0.2831, 0.7508], ["Ti", 0.9998, 0.387, 0.7324], ["O", 0.9936, 0.8362, 0.9218], ["Ti", 0.8289, 0.3158, 0.6639], ["Ti", 0.1696, 0.4946, 0.6641], ["O", 0.8234, 0.5638, 0.8669], ["O", 0.614, 0.1224, 0.9094], ["O", 0.0266, 0.1472, 0.8568], ["Ti", 0.7486, 0.7047, 0.8711], ["O", 0.0038, 0.5325, 0.9658], ["O", 0.8671, 0.1752, 0.7372], ["Ti", 0.9715, 0.6573, 0.6669], ["O", 0.572, 0.6405, 0.8551], ["O", 0.6578, 0.3294, 0.9642], ["Ti", 0.5839, 0.0174, 0.8298], ["O", 0.6173, 0.979, 0.7383], ["O", 0.7642, 0.8118, 0.7427], ["Ti", 0.5365, 0.3537, 0.7289], ["O", 0.0517, 0.6066, 0.7977], ["Ti", 0.2846, 0.637, 0.9239], ["O", 0.9804, 0.3039, 0.8108], ["Ti", 0.8304, 0.8756, 0.9314], ["O", 0.1844, 0.1695, 0.9169], ["O", 0.4072, 0.7964, 0.9032], ["O", 0.292, 0.9856, 0.9119], ["Ti", 0.8028, 0.7893, 0.7908], ["O", 0.7796, 0.4889, 0.8034], ["O", 0.1598, 0.8231, 0.6375], ["Ti", 0.4386, 0.9791, 0.895], ["O", 0.9806, 0.9812, 0.6372], ["O", 0.8391, 0.1951, 0.6361], ["Ti", 0.314, 0.3385, 0.9345], ["O", 0.8282, 0.6541, 0.9648], ["O", 0.8479, 0.0433, 0.9199], ["Ti", 0.4857, 0.6549, 0.8219], ["O", 0.8458, 0.3553, 0.761], ["O", 0.4951, 0.3697, 0.9162], ["O", 0.4728, 0.9979, 0.6367], ["O", 0.7365, 0.5086, 0.7379], ["Ti", 0.9886, 0.6634, 0.9411], ["Ti", 0.189, 0.2345, 0.758], ["Ti", 0.6935, 0.1619, 0.7587], ["O", 0.3125, 0.1571, 0.9634], ["O", 0.9941, 0.4957, 0.6371], ["O", 0.6243, 0.1171, 0.7954], ["O", 0.4552, 0.0188, 0.8559], ["O", 0.6081, 0.665, 0.7933], ["O", 0.3264, 0.6699, 0.963], ["O", 0.0322, 0.5383, 0.851], ["Ti", 0.3208, 0.8295, 0.6636], ["O", 0.6993, 0.6689, 0.9136], ["Ti", 0.6471, 0.4997, 0.9347], ["O", 0.3045, 0.4866, 0.9143], ["Ti", 0.9052, 0.5588, 0.7654], ["O", 0.8371, 0.4846, 0.6798], ["O", 0.4661, 0.8411, 0.6871], ["Ti", 0.8663, 0.0068, 0.7288], ["O", 0.3169, 0.672, 0.6375], ["O", 0.9182, 0.7601, 0.692], ["O", 0.8268, 0.5036, 0.9205], ["O", 0.5016, 0.83, 0.8209], ["Ti", 0.1036, 0.4928, 0.8184], ["Ti", 0.8288, 0.8535, 0.6611], ["O", 0.9967, 0.9894, 0.9631], ["O", 0.8233, 0.1833, 0.9647], ["Ti", 0.6647, 0.17, 0.9468], ["Ti", 0.9037, 0.6055, 0.828], ["O", 0.163, 0.3648, 0.6366], ["O", 0.6571, 0.311, 0.6371], ["O", 0.6955, 0.8362, 0.9622], ["O", 0.4912, 0.3233, 0.6876], ["O", 0.7484, 0.0675, 0.8502], ["O", 0.1567, 0.67, 0.6799], ["O", 0.9036, 0.3024, 0.8891], ["O", 0.8552, 0.7555, 0.8294], ["O", 0.5039, 0.4906, 0.9638], ["Ti", 0.4832, 0.1744, 0.6609], ["Ti", 0.1666, 0.0102, 0.9353], ["O", 0.6628, 0.6794, 0.6806], ["O", 0.1918, 0.3391, 0.9643], ["O", 0.5705, 0.1922, 0.7349], ["O", 0.5344, 0.5283, 0.7203], ["O", 0.5146, 0.0173, 0.9647], ["Ti", 0.9327, 0.4808, 0.8883], ["O", 0.6866, 0.8421, 0.6365], ["O", 0.148, 0.1852, 0.7961], ["O", 0.1504, 0.3803, 0.7488]]}, "structure_after_r2scan": {"lattice_angstrom": [[9.228, 5.328, 0.0], [-9.228, 5.328, 0.0], [0.0, 0.0, 45.596]], "sites_fractional": [["Si", 0.9991, 0.4982, 0.6005], ["Si", 0.1641, 0.8319, 0.6014], ["Si", 0.9973, 0.9975, 0.6015], ["Si", 0.1653, 0.3369, 0.6011], ["Si", 0.3308, 0.6661, 0.6011], ["Si", 0.3332, 0.166, 0.6004], ["Si", 0.4995, 0.499, 0.6017], ["Si", 0.6685, 0.8342, 0.601], ["Si", 0.4961, 0.9987, 0.6005], ["Si", 0.6644, 0.3294, 0.6008], ["Si", 0.8353, 0.668, 0.601], ["Si", 0.834, 0.169, 0.6003], ["C", 0.1649, 0.6658, 0.5871], ["C", 0.33, 0.9984, 0.5868], ["C", 0.1654, 0.1674, 0.589], ["C", 0.3342, 0.5012, 0.5876], ["C", 0.4994, 0.8326, 0.5882], ["C", 0.4999, 0.3333, 0.5874], ["C", 0.6668, 0.6658, 0.5878], ["C", 0.8335, 0.0016, 0.5873], ["C", 0.6645, 0.1641, 0.5869], ["C", 0.8316, 0.4986, 0.588], ["C", 0.0001, 0.8336, 0.5869], ["C", 0.9998, 0.334, 0.5863], ["Si", 0.1662, 0.6664, 0.5459], ["Si", 0.3323, 0.9994, 0.5457], ["Si", 0.1661, 0.1666, 0.5464], ["Si", 0.3335, 0.5004, 0.5461], ["Si", 0.4999, 0.8331, 0.5461], ["Si", 0.5002, 0.3335, 0.5459], ["Si", 0.6667, 0.6663, 0.5462], ["Si", 0.8334, 0.0003, 0.5459], ["Si", 0.6661, 0.1659, 0.5457], ["Si", 0.8328, 0.4997, 0.5461], ["Si", 0.0002, 0.8334, 0.5458], ["Si", 0.0001, 0.3336, 0.5455], ["C", 0.1667, 0.5, 0.5321], ["C", 0.3333, 0.8333, 0.5321], ["C", 0.1667, 1.0, 0.5321], ["C", 0.3333, 0.3333, 0.5321], ["C", 0.5, 0.6667, 0.5321], ["C", 0.5, 0.1667, 0.5321], ["C", 0.6667, 0.5, 0.5321], ["C", 0.8333, 0.8333, 0.5321], ["C", 0.6667, 1.0, 0.5321], ["C", 0.8333, 0.3333, 0.5321], ["C", 0.0, 0.6667, 0.5321], ["C", 0.0, 0.1667, 0.5321], ["Si", 0.1667, 0.5, 0.4906], ["Si", 0.3333, 0.8333, 0.4906], ["Si", 0.1667, 1.0, 0.4906], ["Si", 0.3333, 0.3333, 0.4906], ["Si", 0.5, 0.6667, 0.4906], ["Si", 0.5, 0.1667, 0.4906], ["Si", 0.6667, 0.5, 0.4906], ["Si", 0.8333, 0.8333, 0.4906], ["Si", 0.6667, 1.0, 0.4906], ["Si", 0.8333, 0.3333, 0.4906], ["Si", 0.0, 0.6667, 0.4906], ["Si", 0.0, 0.1667, 0.4906], ["C", 0.1667, 0.6667, 0.4767], ["C", 0.3333, 0.0, 0.4767], ["C", 0.1667, 0.1667, 0.4767], ["C", 0.3333, 0.5, 0.4767], ["C", 0.5, 0.8333, 0.4767], ["C", 0.5, 0.3333, 0.4767], ["C", 0.6667, 0.6667, 0.4767], ["C", 0.8333, 0.0, 0.4767], ["C", 0.6667, 0.1667, 0.4767], ["C", 0.8333, 0.5, 0.4767], ["C", 0.0, 0.8333, 0.4767], ["C", 0.0, 0.3333, 0.4767], ["Si", 0.1667, 0.6667, 0.4353], ["Si", 0.3333, 0.0, 0.4353], ["Si", 0.1667, 0.1667, 0.4353], ["Si", 0.3333, 0.5, 0.4353], ["Si", 0.5, 0.8333, 0.4353], ["Si", 0.5, 0.3333, 0.4353], ["Si", 0.6667, 0.6667, 0.4353], ["Si", 0.8333, 0.0, 0.4353], ["Si", 0.6667, 0.1667, 0.4353], ["Si", 0.8333, 0.5, 0.4353], ["Si", 0.0, 0.8333, 0.4353], ["Si", 0.0, 0.3333, 0.4353], ["C", 1.0, 0.5, 0.4217], ["C", 0.1667, 0.8333, 0.4217], ["C", 0.0, 0.0, 0.4217], ["C", 0.1667, 0.3333, 0.4217], ["C", 0.3333, 0.6667, 0.4217], ["C", 0.3333, 0.1667, 0.4217], ["C", 0.5, 0.5, 0.4217], ["C", 0.6667, 0.8333, 0.4217], ["C", 0.5, 1.0, 0.4217], ["C", 0.6667, 0.3333, 0.4217], ["C", 0.8333, 0.6667, 0.4217], ["C", 0.8333, 0.1667, 0.4217], ["Si", 1.0, 0.5, 0.3801], ["Si", 0.1667, 0.8333, 0.3801], ["Si", 0.0, 0.0, 0.3801], ["Si", 0.1667, 0.3333, 0.3801], ["Si", 0.3333, 0.6667, 0.3801], ["Si", 0.3333, 0.1667, 0.3801], ["Si", 0.5, 0.5, 0.3801], ["Si", 0.6667, 0.8333, 0.3801], ["Si", 0.5, 1.0, 0.3801], ["Si", 0.6667, 0.3333, 0.3801], ["Si", 0.8333, 0.6667, 0.3801], ["Si", 0.8333, 0.1667, 0.3801], ["C", 0.1667, 0.6667, 0.3663], ["C", 0.3333, 0.0, 0.3663], ["C", 0.1667, 0.1667, 0.3663], ["C", 0.3333, 0.5, 0.3663], ["C", 0.5, 0.8333, 0.3663], ["C", 0.5, 0.3333, 0.3663], ["C", 0.6667, 0.6667, 0.3663], ["C", 0.8333, 0.0, 0.3663], ["C", 0.6667, 0.1667, 0.3663], ["C", 0.8333, 0.5, 0.3663], ["C", 0.0, 0.8333, 0.3663], ["C", 0.0, 0.3333, 0.3663], ["H", 0.1667, 0.6667, 0.3428], ["H", 0.3333, 0.0, 0.3428], ["H", 0.1667, 0.1667, 0.3428], ["H", 0.3333, 0.5, 0.3428], ["H", 0.5, 0.8333, 0.3428], ["H", 0.5, 0.3333, 0.3428], ["H", 0.6667, 0.6667, 0.3428], ["H", 0.8333, 0.0, 0.3428], ["H", 0.6667, 0.1667, 0.3428], ["H", 0.8333, 0.5, 0.3428], ["H", 0.0, 0.8333, 0.3428], ["H", 0.0, 0.3333, 0.3428], ["Si", 0.0013, 0.5035, 0.001], ["Si", 0.1652, 0.8316, 0.0001], ["Si", 0.0001, 0.9987, 0.9999], ["Si", 0.1709, 0.3336, 0.9994], ["Si", 0.333, 0.6664, 0.9991], ["Si", 0.3303, 0.1642, 0.9995], ["Si", 0.5009, 0.4994, 0.9997], ["Si", 0.6709, 0.8334, 0.9991], ["Si", 0.5007, 0.0002, 0.0007], ["Si", 0.6652, 0.3338, 0.0009], ["Si", 0.8328, 0.6654, 0.0009], ["Si", 0.834, 0.1683, 0.0001], ["C", 0.169, 0.6681, 0.0142], ["C", 0.3327, 0.9988, 0.0132], ["C", 0.1657, 0.1652, 0.0138], ["C", 0.3355, 0.5017, 0.0133], ["C", 0.502, 0.8329, 0.0125], ["C", 0.4977, 0.3315, 0.0135], ["C", 0.6666, 0.6658, 0.0137], ["C", 0.8347, 0.0015, 0.0133], ["C", 0.667, 0.1677, 0.0143], ["C", 0.832, 0.4989, 0.0143], ["C", 0.9993, 0.8322, 0.0141], ["C", 0.0027, 0.3349, 0.0126], ["Si", 0.1674, 0.6671, 0.0553], ["Si", 0.3329, 0.9997, 0.055], ["Si", 0.1663, 0.1662, 0.055], ["Si", 0.3339, 0.5005, 0.0548], ["Si", 0.5004, 0.8329, 0.0547], ["Si", 0.4992, 0.3327, 0.0551], ["Si", 0.6664, 0.6664, 0.0551], ["Si", 0.8336, 0.0003, 0.0549], ["Si", 0.6667, 0.167, 0.0554], ["Si", 0.8328, 0.4997, 0.0555], ["Si", 0.9998, 0.833, 0.0553], ["Si", 0.0007, 0.3335, 0.0548], ["C", 0.1667, 0.5, 0.0689], ["C", 0.3333, 0.8333, 0.0689], ["C", 0.1667, 1.0, 0.0689], ["C", 0.3333, 0.3333, 0.0689], ["C", 0.5, 0.6667, 0.0689], ["C", 0.5, 0.1667, 0.0689], ["C", 0.6667, 0.5, 0.0689], ["C", 0.8333, 0.8333, 0.0689], ["C", 0.6667, 1.0, 0.0689], ["C", 0.8333, 0.3333, 0.0689], ["C", 0.0, 0.6667, 0.0689], ["C", 0.0, 0.1667, 0.0689], ["Si", 0.1667, 0.5, 0.1104], ["Si", 0.3333, 0.8333, 0.1104], ["Si", 0.1667, 1.0, 0.1104], ["Si", 0.3333, 0.3333, 0.1104], ["Si", 0.5, 0.6667, 0.1104], ["Si", 0.5, 0.1667, 0.1104], ["Si", 0.6667, 0.5, 0.1104], ["Si", 0.8333, 0.8333, 0.1104], ["Si", 0.6667, 1.0, 0.1104], ["Si", 0.8333, 0.3333, 0.1104], ["Si", 0.0, 0.6667, 0.1104], ["Si", 0.0, 0.1667, 0.1104], ["C", 0.1667, 0.6667, 0.1243], ["C", 0.3333, 0.0, 0.1243], ["C", 0.1667, 0.1667, 0.1243], ["C", 0.3333, 0.5, 0.1243], ["C", 0.5, 0.8333, 0.1243], ["C", 0.5, 0.3333, 0.1243], ["C", 0.6667, 0.6667, 0.1243], ["C", 0.8333, 0.0, 0.1243], ["C", 0.6667, 0.1667, 0.1243], ["C", 0.8333, 0.5, 0.1243], ["C", 0.0, 0.8333, 0.1243], ["C", 0.0, 0.3333, 0.1243], ["Si", 0.1667, 0.6667, 0.1657], ["Si", 0.3333, 0.0, 0.1657], ["Si", 0.1667, 0.1667, 0.1657], ["Si", 0.3333, 0.5, 0.1657], ["Si", 0.5, 0.8333, 0.1657], ["Si", 0.5, 0.3333, 0.1657], ["Si", 0.6667, 0.6667, 0.1657], ["Si", 0.8333, 0.0, 0.1657], ["Si", 0.6667, 0.1667, 0.1657], ["Si", 0.8333, 0.5, 0.1657], ["Si", 0.0, 0.8333, 0.1657], ["Si", 0.0, 0.3333, 0.1657], ["C", 1.0, 0.5, 0.1793], ["C", 0.1667, 0.8333, 0.1793], ["C", 0.0, 0.0, 0.1793], ["C", 0.1667, 0.3333, 0.1793], ["C", 0.3333, 0.6667, 0.1793], ["C", 0.3333, 0.1667, 0.1793], ["C", 0.5, 0.5, 0.1793], ["C", 0.6667, 0.8333, 0.1793], ["C", 0.5, 1.0, 0.1793], ["C", 0.6667, 0.3333, 0.1793], ["C", 0.8333, 0.6667, 0.1793], ["C", 0.8333, 0.1667, 0.1793], ["Si", 1.0, 0.5, 0.2209], ["Si", 0.1667, 0.8333, 0.2209], ["Si", 0.0, 0.0, 0.2209], ["Si", 0.1667, 0.3333, 0.2209], ["Si", 0.3333, 0.6667, 0.2209], ["Si", 0.3333, 0.1667, 0.2209], ["Si", 0.5, 0.5, 0.2209], ["Si", 0.6667, 0.8333, 0.2209], ["Si", 0.5, 1.0, 0.2209], ["Si", 0.6667, 0.3333, 0.2209], ["Si", 0.8333, 0.6667, 0.2209], ["Si", 0.8333, 0.1667, 0.2209], ["C", 0.1667, 0.6667, 0.2347], ["C", 0.3333, 0.0, 0.2347], ["C", 0.1667, 0.1667, 0.2347], ["C", 0.3333, 0.5, 0.2347], ["C", 0.5, 0.8333, 0.2347], ["C", 0.5, 0.3333, 0.2347], ["C", 0.6667, 0.6667, 0.2347], ["C", 0.8333, 0.0, 0.2347], ["C", 0.6667, 0.1667, 0.2347], ["C", 0.8333, 0.5, 0.2347], ["C", 0.0, 0.8333, 0.2347], ["C", 0.0, 0.3333, 0.2347], ["H", 0.1667, 0.6667, 0.2582], ["H", 0.3333, 0.0, 0.2582], ["H", 0.1667, 0.1667, 0.2582], ["H", 0.3333, 0.5, 0.2582], ["H", 0.5, 0.8333, 0.2582], ["H", 0.5, 0.3333, 0.2582], ["H", 0.6667, 0.6667, 0.2582], ["H", 0.8333, 0.0, 0.2582], ["H", 0.6667, 0.1667, 0.2582], ["H", 0.8333, 0.5, 0.2582], ["H", 0.0, 0.8333, 0.2582], ["H", 0.0, 0.3333, 0.2582], ["O", 0.6691, 0.1632, 0.6817], ["O", 0.8595, 0.9699, 0.7955], ["O", 0.8397, 0.9704, 0.69], ["Ti", 0.4907, 0.4989, 0.6779], ["O", 0.2972, 0.5256, 0.8178], ["O", 0.8517, 0.6815, 0.6372], ["O", 0.3216, 0.5, 0.6846], ["O", 0.1513, 0.8273, 0.9639], ["O", 0.0522, 0.06, 0.7368], ["O", 0.0479, 0.5642, 0.7377], ["O", 0.807, 0.8819, 0.8696], ["Ti", 0.7477, 0.6576, 0.718], ["O", 0.9259, 0.728, 0.7697], ["O", 0.4948, 0.4913, 0.6376], ["Ti", 0.9941, 0.1326, 0.8164], ["O", 0.1019, 0.6089, 0.9118], ["Ti", 0.548, 0.0071, 0.7051], ["Ti", 0.8781, 0.0961, 0.879], ["O", 0.3509, 0.1673, 0.6364], ["O", 0.3793, 0.0096, 0.6864], ["O", 0.0043, 0.3635, 0.6883], ["O", 0.3746, 0.2616, 0.7485], ["Ti", 0.009, 0.3786, 0.7318], ["O", 0.0005, 0.8345, 0.9215], ["Ti", 0.8346, 0.3141, 0.6634], ["Ti", 0.177, 0.4936, 0.6635], ["O", 0.8291, 0.5523, 0.8665], ["O", 0.619, 0.1136, 0.9094], ["O", 0.0328, 0.1438, 0.8559], ["Ti", 0.7528, 0.7008, 0.8693], ["O", 0.0031, 0.5301, 0.9659], ["O", 0.8777, 0.1708, 0.7377], ["Ti", 0.9753, 0.6547, 0.6665], ["O", 0.5721, 0.6093, 0.8542], ["O", 0.6609, 0.3301, 0.964], ["Ti", 0.5892, 0.0105, 0.8294], ["O", 0.6351, 0.9747, 0.7363], ["O", 0.7643, 0.8002, 0.7423], ["Ti", 0.5397, 0.3433, 0.7281], ["O", 0.0576, 0.5987, 0.798], ["Ti", 0.2888, 0.634, 0.9241], ["O", 0.9906, 0.2979, 0.8085], ["Ti", 0.8353, 0.8624, 0.9363], ["O", 0.1896, 0.1669, 0.9172], ["O", 0.413, 0.7917, 0.9031], ["O", 0.2991, 0.9836, 0.9119], ["Ti", 0.8099, 0.7792, 0.7902], ["O", 0.7842, 0.4765, 0.8028], ["O", 0.1621, 0.8215, 0.6375], ["Ti", 0.4436, 0.9731, 0.8948], ["O", 0.9799, 0.9777, 0.6372], ["O", 0.842, 0.1922, 0.6358], ["Ti", 0.3168, 0.3358, 0.9353], ["O", 0.8311, 0.6599, 0.9644], ["O", 0.8522, 0.0127, 0.9166], ["Ti", 0.4945, 0.6415, 0.8218], ["O", 0.8526, 0.3484, 0.7601], ["O", 0.5012, 0.3695, 0.9163], ["O", 0.4756, 0.9966, 0.6364], ["O", 0.7424, 0.4976, 0.7373], ["Ti", 0.9945, 0.6607, 0.9409], ["Ti", 0.1887, 0.2164, 0.7566], ["Ti", 0.7017, 0.1547, 0.7579], ["O", 0.3161, 0.157, 0.9634], ["O", 0.9957, 0.4936, 0.637], ["O", 0.6244, 0.1024, 0.794], ["O", 0.4592, 0.0093, 0.8555], ["O", 0.6161, 0.6527, 0.7928], ["O", 0.3265, 0.6674, 0.9631], ["O", 0.0375, 0.522, 0.8513], ["Ti", 0.3231, 0.8286, 0.6637], ["O", 0.7128, 0.6761, 0.9128], ["Ti", 0.6522, 0.5005, 0.9345], ["O", 0.3096, 0.4843, 0.9146], ["Ti", 0.9137, 0.5501, 0.7649], ["O", 0.8402, 0.482, 0.6796], ["O", 0.4703, 0.836, 0.6861], ["Ti", 0.8606, 0.9944, 0.7284], ["O", 0.3174, 0.6679, 0.6374], ["O", 0.924, 0.7563, 0.6919], ["O", 0.83, 0.5015, 0.9206], ["O", 0.523, 0.8216, 0.8233], ["Ti", 0.1114, 0.4845, 0.8182], ["Ti", 0.8283, 0.8471, 0.6602], ["O", 0.9996, 0.9862, 0.9639], ["O", 0.8199, 0.1727, 0.9641], ["Ti", 0.6636, 0.1669, 0.947], ["Ti", 0.9077, 0.5897, 0.828], ["O", 0.1645, 0.3614, 0.6366], ["O", 0.6591, 0.3084, 0.6371], ["O", 0.6941, 0.8344, 0.9637], ["O", 0.4962, 0.3162, 0.687], ["O", 0.7595, 0.0842, 0.8483], ["O", 0.1599, 0.6687, 0.68], ["O", 0.906, 0.2934, 0.8906], ["O", 0.8673, 0.7431, 0.8277], ["O", 0.5065, 0.4902, 0.9636], ["Ti", 0.4861, 0.1684, 0.6597], ["Ti", 0.173, 0.0077, 0.9354], ["O", 0.6664, 0.6699, 0.6809], ["O", 0.1923, 0.3358, 0.9642], ["O", 0.5767, 0.1812, 0.7344], ["O", 0.539, 0.517, 0.7205], ["O", 0.5124, 0.0159, 0.9647], ["Ti", 0.9352, 0.4711, 0.8887], ["O", 0.685, 0.8365, 0.6366], ["O", 0.1544, 0.1742, 0.7953], ["O", 0.1593, 0.3678, 0.7473]]}, "definitions": "The barrier for holes is the channel's valence edge less the insulator's, and that for electrons is the insulator's conduction edge less the channel's. By our own rule, the glass's valence edge passes over one filled level for every 20 anions, which in oxides usually puts it 0.2 to 0.7 eV under the highest, and with nitrogen can put it further. Its conduction edge passes over up to as many empty levels that are spread over fewer than ten atoms.", "notes_on_the_results": {"known_limit": "Against 12 measured cases on GaN and SiC, ten of this method's conduction edges were within about 0.8 eV, as often high as low. MgO's was about 3 eV too low, and that of an oxide of Al and Ti 1.5 eV too high. So a change in the barrier for electrons between insulators was no better than predicting none. "}, "run_times": ["r²SCAN and HSE06 on the channel's crystal (8 atoms): 8 s on 16 vCPUs (Intel Xeon).", "melt, quench and vibrations of the glass with PET-MAD, 6 runs (105 atoms): 1,273 to 3,228 s each on 4 vCPUs (AMD EPYC, Intel Xeon).", "r²SCAN relaxation of the glass in the DFT code, 6 runs (105 atoms): 143 to 1,404 s each on 16 vCPUs (AMD EPYC, Intel Xeon).", "levels of the glass in the DFT code, once with HSE06 and twice with dielectric-dependent PBE0, 6 runs (105 atoms): 282 to 732 s each on 16 vCPUs (AMD EPYC).", "melt and quench of the insulator on the channel with PET-MAD, 10 runs (276 atoms): 699 to 2,722 s each on 16 vCPUs (AMD EPYC, Intel Xeon).", "r²SCAN relaxation of the stack in the DFT code, 10 runs (372 atoms): 175 to 403 s each on 16 vCPUs (AMD EPYC, Intel Xeon)."]}